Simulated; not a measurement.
{"formula": "TlMnGeCl6", "space_group": "P312", "property": "electric field gradients and quadrupole couplings", "method": {"name": "r²SCAN+U+rVV10 (U = 1.7 eV on Mn)", "program": "dft", "known_error": "In our tests on 74 crystals, none a known magnet or with a U, 83 quadrupole couplings lay typically 10% from the measured ones, but small ones can be far off, and in four salts with nearly degenerate d orbitals Fe's Mössbauer splittings were mostly 1.6 to 3 times too large."}, "notes": ["The gradients are for atoms at rest. Vzz is the tensor's principal value of largest size. A coupling is the size of eQVzz/h, for the isotope's tabulated quadrupole moment Q (Stone, IAEA, INDC(NDS)-0833, 2021).", "Spin–orbit coupling is left out, which can move the gradients at and beside Tl. In our tests it moved some heavy elements' by next to nothing, and Bi's in Bi₂Se₃ by over half.", "We haven't compared a gradient at Tl with measurement, so the known error doesn't cover it.", "The gradients are those of the magnetic state, whose order, uneven filling of the orbitals or slight distortion can give a site a gradient or an asymmetry that the structure's symmetry forbids. Where it makes a site's atoms differ, the largest is given. An NQR line leaves out the hyperfine field of that order, which would split it.", "The remaining notes are on the crystal's structure and ground state.", "In our tests on five chlorides and bromides, the gap in r²SCAN with a U was up to 1.5 eV too narrow.", "r²SCAN+U+rVV10 can choose the wrong magnetic order, or give one to a crystal that really has none."], "caution": "The crystal's structure or ground state is in some doubt; see the notes after the results.", "values": {"sites": {"Tl": {"Vzz_1e21_V_per_m2": -5.12, "asymmetry": 0.0}, "Mn": {"Vzz_1e21_V_per_m2": 0.47, "asymmetry": 0.0, "isotope": "55Mn", "quadrupole_coupling_size_MHz": 3.77, "highest_NQR_line_MHz": 1.13}, "Ge": {"Vzz_1e21_V_per_m2": 0.062, "asymmetry": 0.0, "isotope": "73Ge", "quadrupole_coupling_size_MHz": 0.294, "highest_NQR_line_MHz": 0.049}, "Cl": {"Vzz_1e21_V_per_m2": 12.0, "asymmetry": 0.79, "Vzz_axis": "towards a neighbouring Ge", "isotope": "35Cl", "quadrupole_coupling_size_MHz": 23.7, "highest_NQR_line_MHz": 13.0}}}, "structure": {"cell": {"a": 6.475, "c": 6.894}, "sites": [["Tl", "1a", 0, 0, 0], ["Mn", "1d", "1/3", "2/3", 0.5], ["Ge", "1f", "2/3", "1/3", 0.5], ["Cl", "6l", 0.3732, 0.0073, 0.2933]], "relaxed_in": "r²SCAN+U+rVV10 (U = 1.7 eV on Mn)", "starting_structure": "a calculated one from the Alexandria database"}, "ground_state": {"method": "r²SCAN+U+rVV10", "program": "dft", "energy_above_hull_meV_per_atom": 123, "magnetic_order": "antiferromagnetic"}, "notes_on_the_results": {"notes": ["By Löwdin's projections, Cl's p orbital along the axis of Vzz holds 1.65 electrons, and the two across it 1.90 each on average. These counts move charge from anions to cations, so they compare only between sites with like neighbours, and to about 0.03 electron. In our tests such counts followed large changes of a gradient, but not always those of about 10%.", "The remaining notes are on the crystal's structure and ground state.", "The crystal's relaxation began in space group C2 with 9 atoms in the primitive cell, and ended within 0.03 Å of the higher symmetry of space group P312.", "The electrons with a U may settle in several states, and this is the lowest that a search found in this cell."]}, "run_times": {"this_property": ["r²SCAN+U+rVV10 single point with electric field gradients (18 atoms, 96 k-points, spin-polarised): 1.9 min on 16 vCPUs (Intel Xeon).", "r²SCAN+U+rVV10 single point (18 atoms, 96 k-points, spin-polarised): 4.8 min on 16 vCPUs (Intel Xeon).", "Together these used 1.8 vCPU-hours."]}}